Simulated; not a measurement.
{"formula": "Pt3V2Se8", "space_group": "Pbam", "property": "relaxed structure and formation energy", "method": {"name": "r²SCAN", "program": "dft", "known_error": "On compounds other than oxides and halides in our tests, it missed measured formation enthalpies by 0.06 eV per atom and volumes by 1.6% on average. Its competing phases and elements may have used any of our builds. Put on one zero, their energies agreed within 0.13 meV per atom in nine of ten, but about one magnetic run in fifty ended in another state."}, "notes": ["A learned potential took the relaxation's first steps, and DFT finished it. No distortion of lower symmetry was looked for, except any that an order of spins or orbitals brings, so the crystal may be unstable against one.", "The values with spin–orbit coupling rest on a further run, with no atom moved. All the others leave it out.", "The hull is built from a list of measured and predicted phases of these elements, in the same method. Most of those were relaxed by a learned potential and then loosely by DFT, which in a few left the potential's cell as it was.", "In our tests the cohesive energies of 22 transition metals missed by 0.4 eV per atom on average, and a compound carries its elements' errors in proportion.", "A label such as Pt1 counts that element's sites, in the structure's order.", "The formation energy is relative to fcc Pt, bcc V and trigonal Se.", "Our list of phases has no other structure of this formula, so none was compared."], "caution": "Some of these results are doubtful; see the notes after them.", "structure": {"cell": {"a": 10.767, "b": 14.961, "c": 3.55}, "sites": [["Pt", "2a", 0, 0, 0], ["Pt", "4g", 0.135, 0.276, 0], ["V", "4h", 0.2056, 0.8726, 0.5], ["Se", "4g", 0.0408, 0.8407, 0], ["Se", "4g", 0.2262, 0.994, 0], ["Se", "4h", 0.0652, 0.3777, 0.5], ["Se", "4h", 0.2376, 0.709, 0.5]], "relaxed_in": "r²SCAN", "before_relaxation": {"source": "a guess, made by putting other elements into another crystal's structure, and relaxing or resizing it with learned potentials", "space_group": "Pbam", "cell": {"a": 10.901, "b": 15.045, "c": 3.522}, "sites": [["Pt", "2a", 0, 0, 0], ["Pt", "4g", 0.1457, 0.2732, 0], ["V", "4h", 0.1985, 0.8698, 0.5], ["Se", "4g", 0.033, 0.8406, 0], ["Se", "4g", 0.2231, 0.9905, 0], ["Se", "4h", 0.0743, 0.3748, 0.5], ["Se", "4h", 0.2269, 0.7063, 0.5]]}}, "values": {"formation_energy_eV_per_atom": -0.608, "energy_above_hull_meV_per_atom": 56, "cohesive_energy_eV_per_atom": 4.19, "band_gap_eV": 0.46, "gap_is_direct": false, "least_direct_gap_eV": 0.58, "density_g_per_cm3": 7.66, "volume_Å3_per_atom": 22.0, "magnetic_order": "none", "formation_energy_with_spin_orbit_eV_per_atom": -0.598, "band_gap_with_spin_orbit_eV": 0.46, "least_direct_gap_with_spin_orbit_eV": 0.56, "dimensions_of_bonding": 3, "is_polar": false, "nearest_neighbours_Å": {"Pt–Se": 2.42, "V–Se": 2.47}, "neighbours": {"Pt1": "4 Se (2 at 2.42 and 2 at 2.44 Å) [PtSe₄ square, angles 77 to 103°]", "Pt2": "5 Se (4 at 2.46 and 1 at 2.58 Å) and 2 V at 2.86 Å", "V": "6 Se (2 at 2.47 and 4 at 2.55 Å) and 2 Pt at 2.86 Å [VSe₆ trigonal prism]", "Se1": "2 Pt at 2.42 and 2.58 Å and 2 V at 2.55 Å", "Se2": "1 Pt at 2.44 Å and 2 V at 2.55 Å", "Se3 and Se4": "2 Pt at 2.46 Å and 1 V at 2.47 Å"}, "shortest_distances_of_other_pairs_Å": {"Pt–Pt": 3.55, "V–V": 3.55}, "lowest_mixture_of_other_formulas": [{"formula": "PtSe2", "space_group": "P-3m1", "share_of_atoms": 0.564, "formation_energy_eV_per_atom": -0.458, "structure_is_from": "the Materials Project"}, {"formula": "V3Se4", "space_group": "C2/m", "share_of_atoms": 0.359, "formation_energy_eV_per_atom": -1.047, "structure_is_from": "the Materials Project"}, {"formula": "Pt5Se4", "space_group": "P2_1/c", "share_of_atoms": 0.077, "formation_energy_eV_per_atom": -0.375, "structure_is_from": "the Materials Project"}], "energy_above_that_mixture_meV_per_atom": 56}, "notes_on_the_results": {"notes": ["With a gap as narrow as this crystal's, r²SCAN can put the wrong valley lowest, as it does in Ge.", "Through its 4 Se, Pt1 shares edges with 4 V, and corners with 2 Pt (Pt–Se–Pt 122°). Through its 5 Se, Pt2 shares edges with 2 Pt and 2 V, and corners with 1 Pt (Pt–Se–Pt 122°) and 2 V. Through its 6 Se, V shares edges with 4 Pt and 2 V, and corners with 2 Pt.", "No lower state came from starting with parallel spins.", "The band gap is indirect, from a point near k = (0, 0.39, 0) to the zone-boundary point k = (0, 0, 0.5). The least direct gap lies at Γ. Here k is in the reciprocal axes of the conventional cell.", "In r²SCAN, a gap as narrow as this crystal's is often half the real one, or less."]}, "run_times": {"relaxation_and_ground_state": ["The learned potential PET-OMat, first guess at the structure, which DFT may not use (26 atoms): 8 s on 4 vCPUs (AMD EPYC).", "r²SCAN single point, 4 runs (26 atoms): from 27 s (24 k-points, light settings) to 2.2 min (20 k-points, spin-polarised) on 4 vCPUs (Intel Xeon), summing to 4.2 min.", "r²SCAN single point, 2 runs (26 atoms): 10 s (72 k-points) and 21 s (80 k-points) on 16 vCPUs (AMD EPYC).", "r²SCAN relaxation (26 atoms, 32 k-points, 6 steps): 24 s on 16 vCPUs (AMD EPYC).", "r²SCAN single point with band energies, 3 runs (26 atoms, 60 k-points): from 23 s (bands at 7 k-points) to 60 s (bands at 77 k-points) on 16 vCPUs (Intel Xeon), summing to 2.0 min.", "r²SCAN+SOC single point with band energies (26 atoms, 24 k-points, bands at 13 k-points): 32 s on 16 vCPUs (AMD EPYC).", "Together these used 73 vCPU-minutes."]}}